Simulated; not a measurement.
{"formula": "ZnS", "space_group": "P3m1", "property": "spin–orbit splittings at the band edges", "method": {"name": "r²SCAN with spin–orbit coupling", "program": "dft", "known_error": "In our tests on 11 semiconductors with no atom heavier than tellurium, r²SCAN's split-off energies were typically 5% under the measured ones (in Carrier and Wei, arXiv:cond-mat/0403409), while its gaps are usually too narrow, and its spin splittings have had only one test against measurement (Sakano et al., arXiv:1205.3005)."}, "notes": ["The bands, and so the gap, were made self-consistent with spin–orbit coupling, with no atom moved.", "The remaining notes are on the crystal's structure and ground state.", "The gap in r²SCAN is typically 20 to 30% too narrow, by our tests."], "caution": "Some of these results are doubtful; see the notes after them.", "values": {"r²SCAN_gap_without_the_coupling_eV": 2.74, "r²SCAN_gap_with_the_coupling_eV": 2.72, "valence_top_at": "Γ", "conduction_bottom_at": "Γ", "valence_spin_splitting_meV": 0, "valence_spin_splitting_coefficient_α_eV_Å": "under 0.05", "conduction_spin_splitting_meV": 0, "conduction_spin_splitting_coefficient_α_eV_Å": "under 0.05"}, "measured": ["Measured on ZnS (cubic, F-43m): band gap 3.68 eV (298 K).", "Measured on ZnS (zincblende, F-43m): band gap 3.7 eV (300 K).", "Measured on ZnS (sphalerite, F-43m): band gap 3.6 eV."], "structure": {"cell": {"a": 3.809, "c": 24.932}, "sites": [["Zn", "1a", 0, 0, 0], ["Zn", "1a", 0, 0, 0.2502], ["Zn", "1a", 0, 0, 0.5004], ["Zn", "1b", "1/3", "2/3", 0.125], ["Zn", "1b", "1/3", "2/3", 0.3754], ["Zn", "1b", "1/3", "2/3", 0.7502], ["Zn", "1c", "2/3", "1/3", 0.6252], ["Zn", "1c", "2/3", "1/3", 0.8752], ["S", "1a", 0, 0, 0.0936], ["S", "1a", 0, 0, 0.3439], ["S", "1a", 0, 0, 0.594], ["S", "1b", "1/3", "2/3", 0.2187], ["S", "1b", "1/3", "2/3", 0.4691], ["S", "1b", "1/3", "2/3", 0.8439], ["S", "1c", "2/3", "1/3", 0.7188], ["S", "1c", "2/3", "1/3", 0.9688]], "relaxed_in": "r²SCAN", "starting_structure": "a calculated one from the Materials Project"}, "ground_state": {"method": "r²SCAN", "program": "dft", "energy_above_hull_meV_per_atom": 0, "magnetic_order": "none"}, "notes_on_the_results": {"notes": ["Without the coupling, the valence edge at Γ has three levels within 42 meV. With it, the second pair of levels there lies 19 meV lower than the first, and the third 77 meV lower. The closest fit to one threefold level has a split-off energy of 55 meV. That doesn't count as a value, since without the coupling another level lies only 103 meV beyond them, and may be among those pairs.", "Without the coupling, the conduction edge isn't a threefold level that lies clear of the other bands, so it gets no split-off energy.", "Spins at the valence edge: the band's two branches lie within 1 meV of each other. Near Γ they have no splitting that is linear in k, or one with a coefficient under 0.05 eV Å.", "Spins at the conduction edge: the band's two branches lie within 1 meV of each other. Near Γ they have no splitting that is linear in k, or one with a coefficient under 0.05 eV Å."]}, "run_times": {"this_property": ["r²SCAN+SOC single point with band energies (16 atoms, 36 k-points, with a search for the band edges): 5.0 min on 16 vCPUs (AMD EPYC)."]}}